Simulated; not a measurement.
{"formula": "Rb2CdO2", "space_group": "Pbcn", "property": "Seebeck coefficient against doping and temperature", "of": {"carriers": "electrons"}, "method": {"name": "Boltzmann equation at a constant relaxation time, on HSE06's bands with spin–orbit coupling, as our own script fitted them to its levels and r²SCAN's", "program": "The DFT code and BoltzTraP2 26.3.1", "known_error": "In our only tests with gaps over 1 eV in r²SCAN, on three oxides and TiCoSb, whose gaps reach 2.2 eV, it fell short of all 14 measured coefficients, typically by a third. Our checks add no k-points between the lines that a note describes, so a value can occasionally be off by several times what they show, above all where many bands cross near an edge, as in a supercell."}, "notes": ["Each mass is that of one parabolic band with as many electrons and the same conductivity or Seebeck coefficient.", "The values without an axis are for grains of all orientations side by side.", "While one sign of carrier conducts, the coefficient depends on how the relaxation time changes with energy, and not on its length. The second set of values has scattering in proportion to the density of states, which in doped crystals missed measurements by more, nearly always falling short, and sometimes had the wrong sign.", "The highest power factor is sought among the dopings of 10¹⁷ to 10²¹ per cm³ that give the coefficient the carriers' own sign, and leave the Fermi level within 0.5 eV of the gap.", "Doping only moves the Fermi level in the static crystal's bands, which is crude at 10²¹ per cm³. Phonon drag and polarons are left out, and whether the crystal can be so doped or so heated isn't calculated.", "The remaining notes are on the crystal's structure and ground state.", "The gap of an oxide of Zn, Cd, In or tetravalent Sn in r²SCAN is often half the real one."], "caution": "The crystal's structure or ground state is in some doubt; see the notes after the results.", "values": {"net_doping_per_cm3": [1e+18, 1e+19, 1e+20, 1e+21], "seebeck_coefficient_microvolt_per_K": {"300 K": [-370, -182, -54, null], "600 K": [-460, -266, -101, null], "900 K": [-514, -317, -140, null]}, "seebeck_coefficient_with_scattering_by_density_of_states_microvolt_per_K": {"300 K": [-325, -143, -33, null], "600 K": [-412, -220, -67, null], "900 K": [-463, -268, -98, null]}, "seebeck_coefficient_by_axis_microvolt_per_K": {"a": {"300 K": [null, null, -53, null], "600 K": [-459, -265, -101, null], "900 K": [-513, -316, -139, null]}, "b": {"300 K": [-370, -182, -53, null], "600 K": [-460, -265, -101, null], "900 K": [-514, -317, -140, null]}, "c": {"300 K": [-370, -183, -54, null], "600 K": [-460, -266, -102, null], "900 K": [-514, -318, -140, null]}}, "conductivity_over_relaxation_time_1e18_per_ohm_m_s": {"300 K": [0.073, 0.72, 6.8, null], "600 K": [0.071, 0.7, 6.7, null], "900 K": [0.069, 0.68, 6.6, null]}, "conductivity_over_relaxation_time_by_axis_1e18_per_ohm_m_s": {"a": {"300 K": [null, null, 5.8, null], "600 K": [0.061, 0.61, 5.7, null], "900 K": [0.059, 0.59, 5.6, null]}, "b": {"300 K": [0.072, 0.72, 6.8, null], "600 K": [0.07, 0.7, 6.7, null], "900 K": [0.068, 0.68, 6.5, null]}, "c": {"300 K": [0.083, 0.83, 7.9, null], "600 K": [0.081, 0.81, 7.7, null], "900 K": [0.079, 0.79, 7.6, null]}}, "fermi_level_above_the_conduction_band_bottom_eV": {"300 K": [-0.04, 0.03, 0.2, null], "600 K": [-0.15, -0.02, 0.18, null], "900 K": [-0.27, -0.08, 0.16, null]}, "conductivity_mass_in_electron_masses": {"300 K": [0.39, 0.39, 0.41, null], "600 K": [0.4, 0.4, 0.42, null], "900 K": [0.41, 0.41, 0.43, null]}, "seebeck_mass_in_electron_masses": {"300 K": [0.38, 0.38, 0.39, null], "600 K": [0.38, 0.39, 0.39, null], "900 K": [0.39, 0.39, 0.4, null]}, "highest_power_factor_over_relaxation_time_1e10_W_per_m_K2_s": {"300 K": 2.6, "600 K": 7.1, "900 K": 13}, "doping_at_that_power_factor_per_cm3": {"300 K": 2e+19, "600 K": 6e+19, "900 K": 1e+20}, "seebeck_coefficient_at_that_power_factor_microvolt_per_K": {"300 K": -134, "600 K": -133, "900 K": -135}, "gap_of_these_bands_eV": 2.68}, "structure": {"cell": {"a": 10.598, "b": 6.373, "c": 6.272}, "sites": [["Rb", "8d", 0.1556, 0.1103, 0.0991], ["Cd", "4c", 0, 0.5356, 0.25], ["O", "8d", 0.0959, 0.3112, 0.4825]], "relaxed_in": "r²SCAN", "starting_structure": "a calculated one from the Materials Project"}, "ground_state": {"method": "r²SCAN", "program": "dft", "energy_above_hull_meV_per_atom": 0, "magnetic_order": "none"}, "notes_on_the_results": {"notes": ["The bands are r²SCAN's, corrected by a fit to HSE06's own levels at 35 k-points. Near the edges the fit misses a point that is left out of it by about 8 meV, on average.", "The bands have a gap of 2.68 eV, against a gap of 1.83 eV in r²SCAN with spin–orbit coupling.", "Within 0.3 eV of their bottom, the conduction bands have minima at Γ (one valley).", "The sums count the calculated bands' states within 1.2 eV of the band edges, with BoltzTraP2's limit on the Fermi function's argument (fd._FD_XMAX) set to 60. For the second set, our script finds the mean squared velocity at each energy in bins of 0.005 meV, on up to eight randomly shifted k-meshes.", "BoltzTraP2 interpolated the bands from 254 k-points that symmetry leaves distinct, and misses further points near the edges by about 2 meV. The crystal's lattice planes lie up to 10.6 Å apart, so each k-point near a band edge was put on a line of 12 across the zone, at right angles to those planes. As a check, the sums were repeated with lines of half as many, and with a Fourier series that is smoother from one line to the next, each time with other random shifts. That changes the given tables of Seebeck coefficients and conductivities by 5% or less, with a coefficient's size taken as at least 86 μV/K and at most 500. Any that it changes by over 5%, or doesn't give, is null, as is an axis's coefficient wherever its conductivity is. So is any mass or power factor that rests on one, or itself changes by over 10%, or whose best doping isn't settled.", "A Seebeck coefficient is also null where the Fermi level would lie over 0.5 eV beyond the gap, which wasn't calculated.", "The remaining notes are on the crystal's structure and ground state.", "Learned potentials relaxed some other structures of this formula and put them higher, and DFT didn't calculate them, so one may still be lower."]}, "run_times": {"this_property": ["r²SCAN+SOC single point with band energies, 5 runs (20 atoms, 24 k-points): from 7 s (bands at 5 k-points) to 43 s (bands at 24 k-points) on 16 vCPUs, summing to 1.9 min.", "Gaussian-process model of a hybrid's correction to the bands, 3 runs: 1 s each on 4 vCPUs (AMD EPYC), summing to 3 s.", "HSE06+SOC single point with band energies, 3 runs (20 atoms, 8 k-points, light settings): from 2.1 min to 2.7 min (both of those: bands at 9 k-points) on 32 vCPUs (Intel Xeon), summing to 7.2 min.", "r²SCAN+SOC single point with band energies, 2 runs (20 atoms, 24 k-points, bands at 80 k-points): 2.1 to 2.4 min each on 16 vCPUs (Intel Xeon).", "BoltzTraP2, band interpolation and Boltzmann transport, 3 runs (20 atoms, 18 bands): from 10 s (171 irreducible k-points) to 11 s (254 irreducible k-points) on 4 vCPUs (Intel Xeon), summing to 31 s.", "BoltzTraP2, band interpolation and search for valleys (20 atoms, 18 bands, 100 irreducible k-points): 2 s on 4 vCPUs (Intel Xeon).", "Together these used 5.6 vCPU-hours."]}}